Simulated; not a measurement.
{"formula": "YIr2", "space_group": "Fd-3m", "property": "orbital make-up of the electronic states", "method": {"name": "r²SCAN, with Löwdin's projections of the states", "program": "our DFT code", "known_error": "In our tests on 61 crystals, our DFT code and VASP agreed within 0.05 eV on a centre and 1 point on a share nine times in ten, but another choice of orbitals often changes a share by 10 to 60% of itself, and typically moves a centre by 0.1 eV, or by 0.3 for an early metal's d and 0.7 for a metal's p."}, "notes": ["Our DFT code projects the states on free atoms' orbitals, made orthogonal by Löwdin's method, and our own script averages over energy, so counts and shares are approximate.", "A shell's centre is the mean energy of the middle 80% of its filled states, over all its element's atoms, and its marks are the means around their 10% and 90% points. Its count includes its share of the bonds, so a formally empty shell has one too.", "Energies are from the Fermi level, and states are counted down to −12 eV, or −17 for Y 4d. A shell may have gaps between its marks, so its centre is a mean and needn't be a level. Weight in a distant band can pull a mark far out, and the centre too.", "Densities of states are of both spins, and are converged to about 5%, except beside narrow peaks and in dips. Those at the Fermi level are averaged over about 0.1 eV, so beside a steep edge they take in its tail.", "The rest of the states lies in shells that aren't named, such as most elements' outer s, or in no orbital, as between the atoms. Most metals' empty p shells aren't projected on, so their neighbours' counts and shares take in part of that weight.", "The d shell of Y is wide enough to take in part of the neighbours' states, so its weight in the filled states and at the Fermi level can be too high.", "These states are calculated without spin–orbit coupling, which would split Ir 5d."], "caution": "The crystal's structure or ground state is in some doubt; see the notes after the results.", "structure": {"origin_choice": 2, "cell": {"a": 7.539}, "sites": [["Y", "8a", 0.125, 0.125, 0.125], ["Ir", "16d", 0.5, 0.5, 0.5]], "relaxed_in": "r²SCAN", "starting_structure": "a measured one from the Crystallography Open Database"}, "values": {"filled_shells": {"Y 4d": {"electrons_per_atom": 2.1, "centre_eV": -2.97, "lower_mark_eV": -5.6, "upper_mark_eV": -0.7}, "Ir 5d": {"electrons_per_atom": 8.0, "centre_eV": -3.04, "lower_mark_eV": -5.3, "upper_mark_eV": -0.7}}, "states_at_the_fermi_level_per_eV_per_atom": 0.52, "mean_states_per_eV_per_atom_in_ranges_from_the_fermi_level": {"−1.5 to 0 eV": 1.03, "−0.3 to 0 eV": 1.02, "0 to 0.3 eV": 0.41, "0 to 1.5 eV": 0.66}, "shares_at_the_fermi_level_percent": {"Ir 5d": 65, "Y 4d": 26, "the rest": 9}, "states_at_the_fermi_level_per_eV_per_atom_of_its_element": {"Y 4d": 0.41, "Ir 5d": 0.51}}, "ground_state": {"method": "r²SCAN", "program": "our DFT code", "energy_above_hull_meV_per_atom": 0, "magnetic_order": "none"}, "notes_on_the_results": {"notes": ["Within 1.5 eV of the Fermi level the density of states, per eV and atom and averaged over about 0.1 eV, is highest (1.48) at −1.05 eV. It stays above half of that from −1.58 to −0.68 eV. Within 1.5 eV of the Fermi level it is lowest (0.25) at the upper end of that range.", "The remaining notes are on the crystal's structure and ground state.", "Spin–orbit coupling takes the ground state's density of states at the Fermi level from 0.52 to 0.73 per eV per atom. So large a change may come from a sharp peak, and is then unreliable."]}, "run_times": {"this_property": ["Our DFT code, r²SCAN single point with density of states (6 atoms, 8×8×8 k-mesh, 15×15×15 k-mesh for the density of states): 8 s on 4 vCPUs (AMD EPYC)."]}}